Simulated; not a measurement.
{"material": "amorphous Si₆₃Ti₂₅B₁₂ oxide", "family": "silicate glasses and oxynitrides", "design": {"base": "Si", "second": "Ti", "second_percent": 25, "third": "B", "third_percent": 12, "fourth": null, "fourth_percent": 0, "nitrogen": 0}, "nominal_atomic_percent": {"B": 4.08, "O": 65.99, "Si": 21.43, "Ti": 8.5}, "method": "The learned potential PET-MAD-S 1.6 cooled 6 melts of about 100 atoms (starting temperature 4200 to 4500 K) at 110 to 120 K/ps, with its pressure corrected to DFT's, to 45% of their starting temperature, and then to 300 K in a few ps. r²SCAN+rVV10 then relaxed each glass's atoms and volume at 0 K. Springs kept the hot anions from pairing. So fast a quench leaves more disorder than a real glass has, and the composition may really crystallise or unmix. VASP then calculated the cells in r²SCAN+rVV10 at one k-point, without spin. A cell counts as relaxed if no force is over 0.15 eV/Å. A learned potential proposes how the ions follow a strain or a field, and directions in which it slides are pinned. That can leave one cell's modulus a fifth too high. The moduli are Voigt's averages, an upper bound. Neighbours are counted within 1.32 times the cation's usual distance to its three nearest anions, and their means are over the cations. The mean bond length averages each kind of bond's median. The formation energy is from the elements' crystals and molecules, whose runs had their own cutoff and k-meshes, with no correction. The electrons' responses are plain r²SCAN's. The spectrum is of independent electrons on a finer mesh, with the empty bands raised by HSE06's shift. Tauc's line is fitted where α is 30,000 to 200,000 per cm, and no gap is given where it ends well below the cells' lowest transitions. The index is at 633 nm, from ε∞ in a finite field, with that spectrum's dispersion.", "check_against_measurements": {"summary": "Against measurements on dense films and bulk glasses of oxides and oxynitrides, this method's mean error, and its root-mean-square error in a change, were: density 1% low and 5% (45 cases); Young's modulus 18% low and 21% (29 cases); index 1% high and 3% (34 cases); dielectric constant κ 3% low and 37% (76 cases); Tauc gap 13% low and 23% (31 cases, and 1 with no value). Over amorphous materials of all sorts, they were 1% high and 2% for 50 bond lengths, and 1% high and 13% for 53 coordination numbers. No formation energy or thermal conductivity was compared.", "properties": {"density": {"bar": "met", "least_change_taken_as_resolved": "12%"}, "Young's modulus": {"bar": "missed, with an error in a change of 21% (23% among films), against a bar of 11% and 64% for predicting no change", "least_change_taken_as_resolved": "26%"}, "refractive index": {"bar": "missed, with an error in a change of 4.1% among films, against a bar of 3.5% and 19% for predicting no change", "least_change_taken_as_resolved": "7%"}, "dielectric constant κ": {"bar": "missed, with an error in a change of 37% (45% among films), against a bar of 15% and 90% for predicting no change", "least_change_taken_as_resolved": "57%"}, "Tauc gap": {"bar": "missed, with an error in a change of 23%, against a bar of 9% and 39% for predicting no change", "least_change_taken_as_resolved": "26%"}, "mean bond length": {"bar": "missed, with an error in a change of 2.7% among films, against a bar of 2% and 22% for predicting no change", "least_change_taken_as_resolved": "4%"}, "mean coordination number": {"bar": "missed, with an error in a change of 13% (15% among films), against a bar of 10% and 69% for predicting no change", "least_change_taken_as_resolved": "17%"}}}, "density_g_per_cm3": {"mean": 2.407, "standard_error": 0.044, "cells": 6}, "youngs_modulus_gpa": {"mean": 51.798, "standard_error": 2.494, "cells": 6}, "refractive_index": {"mean": 1.601, "standard_error": 0.013, "cells": 4}, "static_dielectric_constant": {"mean": 4.995, "standard_error": 0.161, "cells": 4}, "tauc_gap_ev": {"mean": 5.083, "standard_error": 0.143, "cells": 4}, "mean_coordination": {"mean": 4.01, "standard_error": 0.027, "cells": 6}, "mean_bond_length_angstrom": {"mean": 1.659, "standard_error": 0.003, "cells": 6}, "formation_energy_ev_per_atom": {"mean": -2.978, "standard_error": 0.006, "cells": 6}, "reuss_lower_bound_on_youngs_modulus_gpa": 40.209, "neighbours": {"B": {"O": {"number": 2.958, "median_distance_angstrom": 1.366}}, "O": {"B": {"number": 0.18, "median_distance_angstrom": 1.366}, "Si": {"number": 1.302, "median_distance_angstrom": 1.622}, "Ti": {"number": 0.584, "median_distance_angstrom": 1.832}}, "Si": {"O": {"number": 4.008, "median_distance_angstrom": 1.622}}, "Ti": {"O": {"number": 4.51, "median_distance_angstrom": 1.832}}}, "spectrum": {"note": "Near and below the gap it includes the defect states that so fast a quench leaves.", "photon_energy_ev": [4.1, 4.6, 5.1, 5.6, 6.1, 6.6, 7.1, 7.6, 8.1], "epsilon_2": [0.0, 0.006, 0.042, 0.362, 1.285, 1.661, 1.555, 1.533, 1.431]}, "notes_on_the_results": {"remarks": ["HSE06's highest filled and lowest empty levels at Γ, which may be a defect's, lie 4.96, 4.35, 5.09, 5.27 eV apart in the cells. It puts the six levels on each side of the gap 1.33 eV further apart, on average, than r²SCAN does.", "Tauc's line is fitted to the cells' mean r²SCAN spectrum of independent electrons, raised by that much, where α is 30,000 to 200,000 cm⁻¹. α first reaches 10,000 cm⁻¹ at 5.20 eV and 100,000 cm⁻¹ at 5.80 eV.", "The cells' own indices are 1.600, 1.631, 1.603, 1.568, and those cells' mean density is 2.359 g/cm³."]}, "run_times": ["melt and quench on the learned potential PET-MAD-S 1.6 (with VASP's single points, to correct its pressure), 6 runs (97 to 103 atoms): 3,891 to 6,866 s each on 4 vCPUs (AMD EPYC, Intel Xeon).", "r²SCAN+rVV10 relaxation in VASP, 6 runs (97 to 103 atoms): 466 to 2,100 s each on 16 vCPUs (AMD EPYC).", "r²SCAN response to a field in VASP, 4 runs (97 to 103 atoms): 1,203 to 1,951 s each on 16 vCPUs (AMD EPYC).", "r²SCAN response to a field in VASP (again, by damped steps, as the Born charges had missed their sum rule), 4 runs (97 to 103 atoms): 1,900 to 4,005 s each on 16 vCPUs (AMD EPYC).", "r²SCAN+rVV10 force constants in VASP, 4 runs (97 to 103 atoms): 530 to 1,488 s each on 16 vCPUs (AMD EPYC).", "r²SCAN+rVV10 elastic constants in VASP, 6 runs (97 to 103 atoms): 1,151 to 1,487 s each on 16 vCPUs (AMD EPYC).", "HSE06 levels in VASP, 4 runs (97 to 103 atoms): 158 to 201 s each on 16 vCPUs (AMD EPYC, Intel Xeon).", "r²SCAN optical spectrum in VASP, 4 runs (97 to 103 atoms): 469 to 817 s each on 16 vCPUs (AMD EPYC)."]}